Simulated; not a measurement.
{"formula": "C16H12NiO12", "space_group": "P-1", "property": "effective masses", "method": {"name": "r²SCAN+rVV10 without spin–orbit coupling or phonons, as the bare bands' conductivity masses, averaged over each edge's carriers at 300 K", "program": "The DFT code and BoltzTraP2 26.3.1", "known_error": "We have no test on magnets or on bands as narrow as its electrons' and holes', whose masses depend strongly on the functional, and whose real carriers often hop as small polarons."}, "notes": ["A carrier's mass is the harmonic mean over directions.", "The distance to the next band is the least at one k-point, among the states within 0.1 eV of the edge.", "A density-of-states mass is that of one band with both spins which would hold as many carriers.", "The moments are held in their order, which a real crystal may have lost at 300 K. Another order, even of nearly the same energy, can halve or double a heavy mass.", "Values are capped at 50 mₑ. A heavier mass is only rough, and the interpolation's noise can make it far too light.", "Coordinates of k are in the reciprocal axes of the conventional cell.", "The remaining notes are on the crystal's structure and ground state.", "Without a U, the gap in r²SCAN+rVV10 of a compound with moments on an open d shell can be several times too narrow.", "r²SCAN+rVV10 can choose the wrong magnetic order, or give one to a crystal that really has none."], "caution": "Some of these results are doubtful; see the notes after them.", "structure": {"cell": {"a": 4.904, "b": 6.287, "c": 12.21, "alpha": 76.31, "beta": 85.35, "gamma": 85.59}, "sites": [["Ni", "1a", 0, 0, 0], ["H", "2i", 0.091, 0.6109, 0.0666], ["H", "2i", 0.1274, 0.0904, 0.1835], ["H", "2i", 0.2717, 0.6537, 0.9552], ["H", "2i", 0.3509, 0.3461, 0.2209], ["H", "2i", 0.4046, 0.0267, 0.1206], ["H", "2i", 0.4252, 0.1065, 0.6583], ["C", "2i", 0.0513, 0.7851, 0.614], ["C", "2i", 0.0982, 0.5236, 0.4538], ["C", "2i", 0.1279, 0.3952, 0.3734], ["C", "2i", 0.2625, 0.6991, 0.4428], ["C", "2i", 0.3125, 0.3239, 0.8261], ["C", "2i", 0.3235, 0.4432, 0.2836], ["C", "2i", 0.4498, 0.7542, 0.3513], ["C", "2i", 0.4797, 0.624, 0.2722], ["O", "2i", 0.0507, 0.9081, 0.6769], ["O", "2i", 0.1906, 0.482, 0.8587], ["O", "2i", 0.2332, 0.7079, 0.0236], ["O", "2i", 0.2256, 0.1077, 0.1095], ["O", "2i", 0.2388, 0.8223, 0.5223], ["O", "2i", 0.2712, 0.1222, 0.8661]], "relaxed_in": "r²SCAN+rVV10", "starting_structure": "a measured one from the Crystallography Open Database"}, "values": {"electron_mass_mₑ": 3.1, "electron_masses_by_direction_mₑ": {"at 20° from [1−10]": 1.6, "at 6° from [110]": 2.9, "normal to the ab plane": "over 50"}, "electron_density_of_states_mass_mₑ": 3.2, "effective_density_of_conduction_states_at_300_K_per_cm3": 1.5e+20, "conduction_bottom_at": "Γ", "distance_to_the_next_conduction_band_of_its_spin_eV": 0.85, "distance_to_the_conduction_bottom_of_the_other_spin_eV": 0.0, "hole_mass_mₑ": "over 50", "hole_masses_by_direction_mₑ": {"at 4° from the normal to the bc plane": 40, "at 9° from b": "over 50", "at 6° from c": "over 50"}, "hole_density_of_states_mass_mₑ": 12, "effective_density_of_valence_states_at_300_K_per_cm3": 1.1e+21, "valence_top_at": "zone-boundary point k = (0, 0, 0.5)", "distance_to_the_next_valence_band_of_its_spin_eV": 0.04, "distance_to_the_valence_top_of_the_other_spin_eV": 0.04}, "ground_state": {"method": "r²SCAN+rVV10", "program": "dft", "energy_above_hull_meV_per_atom": 132, "magnetic_order": "ferromagnetic", "kind_of_order_is_decided_in_this_method": false}, "notes_on_the_results": {"notes": ["Electrons, whose edge lies at Γ: 1.63 mₑ at 20° from [1−10], 2.94 at 6° from [110] and 56 normal to the ab plane, with a harmonic mean of 3.09. Their density-of-states mass, that of one band with both spins which would hold as many carriers as all their valleys do, is 3.24 mₑ. At the edge's own wavevector, the next band of its spin lies 1.10 eV higher. Among the states within 0.1 eV of the edge, that vertical distance falls to about 0.85 eV. The other spin's edge lies at about the same level.", "The valence band comes within 0.02 eV of its top at Γ too.", "Holes, whose edge lies at the zone-boundary point k = (0, 0, 0.5): 39.5 mₑ at 4° from the normal to the bc plane, 96 at 9° from b and 340 at 6° from c, with a harmonic mean of 78. Their band comes within 0.02 eV of that edge at Γ, where the gap counts as direct. Their density-of-states mass, that of one band with both spins which would hold as many carriers as all their valleys do, is 12.3 mₑ. At the edge's own wavevector, the next band of its spin lies 0.14 eV lower. Among the states within 0.1 eV of the edge, that vertical distance falls to about 0.04 eV. The other spin's edge lies about 0.04 eV lower.", "HSE06 puts the valence top at zone-boundary point k = (0.5, 0.5, 0.5), so the holes' masses may differ from these.", "The remaining notes are on the crystal's structure and ground state.", "Its volume ends 7% smaller than in the measured structure from which it began. The calculation leaves out thermal and zero-point expansion.", "The magnetic order is undecided, since the lowest states are too close to rank with confidence."]}, "run_times": {"this_property": ["r²SCAN+rVV10 single point with band energies, 5 runs (41 atoms, 128 k-points, spin-polarised): from 32 s (bands at 7 k-points) to 81 s (bands at 320 k-points) on 16 vCPUs (AMD EPYC), summing to 5.2 min.", "BoltzTraP2, band interpolation and Boltzmann transport (41 atoms, 9 bands, 352 irreducible k-points): 7 s on 4 vCPUs (AMD EPYC).", "Together these used 83 vCPU-minutes."]}}